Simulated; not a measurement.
{"formula": "Ca8Pt2Sn", "space_group": "C2/m", "property": "relaxed structure and formation energy", "method": {"name": "r²SCAN", "program": "our DFT code", "known_error": "On alloys and other crystals with few anions or none in our tests, it missed measured formation enthalpies by 0.05 eV per atom and volumes by 1.5% on average. Its competing phases and elements may have used any of our builds. Put on one zero, their energies agreed within 0.13 meV per atom in nine of ten, but about one magnetic run in fifty ended in another state."}, "notes": ["A learned potential took the relaxation's first steps, and DFT finished it. No distortion of lower symmetry was looked for, except any that an order of spins or orbitals brings, so the crystal may be unstable against one.", "The values with spin–orbit coupling rest on a further run, with no atom moved. All the others leave it out. In our tests on six compounds, our DFT code and VASP differed by 0.01 eV per atom on average in the coupling's effect on the formation energy.", "The hull is built from a list of measured and predicted phases of these elements, in the same method. Most of those were relaxed by a learned potential and then loosely by DFT, which in a few left the potential's cell as it was.", "In our tests the cohesive energies of 22 transition metals missed by 0.4 eV per atom on average, and a compound carries its elements' errors in proportion.", "The states at the Fermi level are averaged over about 0.1 eV.", "A label such as Ca1 counts that element's sites, in the structure's order.", "The formation energy is relative to fcc Ca, fcc Pt and grey Sn.", "Our list of phases has no other structure of this formula, so none was compared.", "r²SCAN puts grey tin, the reference for Sn, about 0.1 eV per atom too far below white tin, the metal (against the real difference in Mehl et al., arXiv:2010.07168). So a metal's formation energy can be about 0.1 eV too high for each Sn atom, as our fit to measured intermetallics also finds, with a wide scatter. That changes its energy above the hull only where elemental Sn is a competing phase."], "values": {"formation_energy_eV_per_atom": -0.611, "energy_above_hull_meV_per_atom": 68, "cohesive_energy_eV_per_atom": 3.46, "band_gap_eV": 0.0, "states_at_fermi_level_per_eV_per_atom": 0.47, "unenhanced_sommerfeld_coefficient_mJ_per_K2_per_mol_of_atoms": 1.1, "density_g_per_cm3": 4.11, "volume_Å3_per_atom": 30.49, "magnetic_order": "none", "formation_energy_with_spin_orbit_eV_per_atom": -0.597, "band_gap_with_spin_orbit_eV": 0.0, "states_at_fermi_level_with_spin_orbit_per_eV_per_atom": 0.47, "dimensions_of_bonding": 3, "is_polar": false, "nearest_neighbours_Å": {"Ca–Pt": 2.95, "Ca–Sn": 3.29}, "neighbours": {"Ca1": "2 Pt at 2.95 Å (142° apart), 1 Sn at 3.29 Å and 8 Ca at 3.58 to 3.85 Å", "Ca2": "2 Pt at 3.05 Å (108° apart), 1 Sn at 3.38 Å and 8 Ca at 3.50 to 3.92 Å", "Ca3": "2 Pt at 3.00 and 3.02 Å (110° apart), 8 Ca at 3.46 to 3.92 Å and 2 Sn at 3.72 and 3.77 Å", "Pt": "8 Ca at 2.95 to 3.05 Å [square antiprism]", "Sn": "12 Ca at 3.29 to 3.77 Å [cuboctahedron]"}, "lowest_mixture_of_other_formulas": [{"formula": "Ca5Pt2", "space_group": "C2/c", "share_of_atoms": 0.509, "formation_energy_eV_per_atom": -0.738, "structure_is_from": "the Materials Project"}, {"formula": "Ca2Sn", "space_group": "Pnma", "share_of_atoms": 0.273, "formation_energy_eV_per_atom": -0.766, "structure_is_from": "the Materials Project"}, {"formula": "Ca5Pt", "space_group": "Pnma", "share_of_atoms": 0.218, "formation_energy_eV_per_atom": -0.432, "structure_is_by_analogy": true}], "energy_above_that_mixture_meV_per_atom": 68}, "structure": {"cell": {"a": 9.193, "b": 13.427, "c": 5.585, "beta": 103.32}, "sites": [["Ca", "4g", 0, 0.2448, 0], ["Ca", "4i", 0.3767, 0, 0.1992], ["Ca", "8j", 0.1934, 0.1342, 0.5792], ["Pt", "4h", 0, 0.3166, 0.5], ["Sn", "2a", 0, 0, 0]], "relaxed_in": "r²SCAN", "before_relaxation": {"source": "a calculated one from the Alexandria database", "space_group": "C2/m", "cell": {"a": 9.171, "b": 13.464, "c": 5.646, "beta": 103.55}, "sites": [["Ca", "4g", 0, 0.2447, 0], ["Ca", "4i", 0.3777, 0, 0.1992], ["Ca", "8j", 0.1947, 0.1335, 0.5802], ["Pt", "4h", 0, 0.3162, 0.5], ["Sn", "2a", 0, 0, 0]]}}, "notes_on_the_results": {"notes": ["No moments survive from a start with parallel spins."]}, "run_times": {"relaxation_and_ground_state": ["The learned potential PET-MAD, first guess at the structure, which DFT may not use (11 atoms): 10 s on 4 vCPUs (AMD EPYC).", "Our DFT code, r²SCAN single point, 2 runs (11 atoms): 14 s (96 k-points, light settings) and 23 s (30 k-points, spin-polarised) on 4 vCPUs (AMD EPYC).", "Our DFT code, r²SCAN single point, 2 runs (11 atoms): 11 s (96 k-points, spin-polarised, light settings) and 12 s (288 k-points) on 16 vCPUs (AMD EPYC).", "Our DFT code, r²SCAN relaxation (11 atoms, 128 k-points, 5 steps): 16 s on 16 vCPUs (AMD EPYC).", "Our DFT code, r²SCAN single point with band energies (11 atoms, 144 k-points, bands at 219 k-points): 15 s on 16 vCPUs (AMD EPYC).", "Our DFT code, r²SCAN single point with density of states (11 atoms, 80 k-points, 640-point k-mesh for the density of states): 18 s on 16 vCPUs (AMD EPYC).", "Our DFT code, r²SCAN+SOC single point with density of states (11 atoms, 80 k-points, 640-point k-mesh for the density of states): 54 s on 16 vCPUs (AMD EPYC).", "Together these used 37 vCPU-minutes."]}}